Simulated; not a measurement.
{"material": "amorphous Si₄₈H₂₈C₁₈N₆ at 1.951 g/cm³", "family": "covalent amorphous films", "design": {"base": "Si", "second": "N", "second_percent": 6, "third": "H", "third_percent": 28, "fourth": "C", "fourth_percent": 18, "packing": 84}, "nominal_atomic_percent": {"C": 18.0, "H": 28.0, "N": 6.0, "Si": 48.0}, "method": "One cell of this glass, which learned potentials quenched from the melt and DFT then relaxed. One cell's values scatter about the glass's. Springs hindered gas molecules from forming while it was hot, and where there is Si they also hinder any O from bonding to C or H. The density is an input. So fast a quench leaves far more dangling bonds than a real film has, and the composition may really crystallise or unmix. VASP then calculated the cells in r²SCAN+rVV10 at one k-point, without spin. A cell counts as relaxed if no force is over 0.15 eV/Å. A learned potential proposes how the ions follow a strain or a field, and directions in which it slides are pinned. That can leave one cell's modulus a fifth too high. The moduli are Voigt's averages, an upper bound. Neighbours are counted within 0.4 Å of the sum of their covalent radii but not across four-membered rings, and their means are over the atoms other than hydrogen. The mean bond length averages each kind of bond's median, and leaves out bonds to hydrogen. The formation energy is from the elements' crystals and molecules, whose runs had their own cutoff and k-meshes, with no correction. The electrons' responses are plain r²SCAN's. The spectrum is of independent electrons on a finer mesh, with the empty bands raised by HSE06's shift. The index is at 633 nm, from ε∞ in a finite field, with that spectrum's dispersion. A defect's absorption can pull a cell's index below √ε∞.", "check_against_measurements": {"summary": "Against measurements on deposited films, at their measured densities, this method's mean error, and its root-mean-square error in a change, were: Young's modulus 15% high and 31% (9 cases, and 4 with no value); index 31% high and 76% (10 cases, and 7 with no value); dielectric constant κ 4% low and 23% (13 cases, and 1 with no value). Over amorphous materials of all sorts, they were 1% high and 2% for 50 bond lengths, and 1% high and 13% for 53 coordination numbers. The index did no better than predicting no change. No formation energy or thermal conductivity was compared.", "properties": {"Young's modulus": {"bar": "missed, with an error in a change of 31%, against a bar of 22% and 143% for predicting no change", "least_change_taken_as_resolved": "37%"}, "dielectric constant κ": {"bar": "missed, with an error in a change of 23%, against a bar of 15% and 40% for predicting no change", "least_change_taken_as_resolved": "27%"}, "mean bond length": {"bar": "missed, with an error in a change of 2.7% among films, against a bar of 2% and 22% for predicting no change", "least_change_taken_as_resolved": "4%"}, "mean coordination number": {"bar": "missed, with an error in a change of 13% (15% among films), against a bar of 10% and 69% for predicting no change", "least_change_taken_as_resolved": "17%"}}, "failed": {"refractive index": "an error in a change of 76%, against a bar of 3.5% and 18% for predicting no change"}}, "caution": "Some of these results are doubtful; see the notes after them.", "atoms_in_the_cell": {"C": 22, "H": 34, "N": 8, "Si": 59}, "density_g_per_cm3": 1.951, "youngs_modulus_gpa": 80.131, "mean_coordination": 3.843, "mean_bond_length_angstrom": 2.125, "formation_energy_ev_per_atom": 0.052, "pressure_gpa": -1.992, "bulk_modulus_gpa": 47.013, "shear_modulus_gpa": 32.95, "failures": [], "structure_from_the_learned_potential": {"cubic_cell_side_angstrom": 12.073, "positions_angstrom": {"C": [[2.422, 8.429, 1.617], [8.026, 5.281, 5.022], [9.201, 3.79, 2.52], [8.766, 2.292, 5.348], [10.236, 7.315, 5.545], [0.542, 11.415, 2.09], [1.18, 5.957, 4.209], [4.054, 4.52, 1.56], [10.214, 2.79, 7.901], [11.443, 2.375, 8.708], [7.639, 1.54, 6.071], [11.019, 4.098, 5.082], [2.002, 3.288, 5.025], [6.488, 2.7, 3.576], [4.329, 11.89, 1.841], [1.844, 2.187, 4.256], [6.296, 8.464, 2.257], [7.126, 8.946, 3.435], [11.776, 1.116, 5.933], [0.765, 11.455, 3.443], [10.713, 1.448, 3.395], [0.902, 8.364, 1.472]], "H": [[3.678, 4.347, 2.568], [2.815, 7.483, 1.996], [1.465, 5.488, 3.264], [7.907, 6.065, 4.264], [7.001, 2.164, 6.695], [5.229, 8.532, 2.476], [2.737, 1.64, 3.929], [2.013, 6.578, 4.53], [5.401, 11.716, 1.936], [3.828, 11.667, 2.783], [0.638, 7.62, 0.716], [6.935, 9.999, 3.649], [0.333, 6.608, 4.01], [9.389, 2.108, 8.148], [5.005, 5.051, 1.608], [2.74, 9.218, 2.302], [3.332, 5.115, 1.001], [6.517, 7.425, 2.0], [4.151, 0.857, 1.569], [4.189, 3.563, 1.056], [10.674, 7.364, 4.542], [6.437, 2.637, 2.487], [9.061, 6.616, 2.378], [8.198, 8.859, 3.24], [0.434, 8.02, 2.396], [4.485, 6.313, 4.171], [5.565, 3.161, 3.934], [1.29, 8.764, 4.096], [6.493, 9.068, 1.367], [3.932, 11.244, 1.059], [6.897, 8.387, 4.347], [9.257, 7.798, 5.431], [11.1, 1.798, 9.575], [2.902, 8.623, 0.654]], "N": [[9.11, 2.697, 1.511], [10.213, 9.078, 7.949], [10.722, 10.51, 10.358], [8.671, 11.431, 8.355], [11.384, 11.592, 7.89], [11.74, 9.989, 5.688], [6.554, 11.065, 6.535], [9.392, 11.587, 5.609]], "Si": [[6.077, 9.901, 7.743], [0.268, 0.994, 7.735], [11.603, 5.335, 0.706], [9.19, 0.758, 4.343], [8.654, 11.601, 1.013], [1.114, 10.087, 4.71], [1.599, 0.47, 11.012], [11.023, 11.498, 6.189], [11.222, 3.304, 11.622], [9.448, 4.528, 8.014], [1.293, 8.118, 9.839], [0.317, 1.057, 4.196], [6.972, 7.712, 7.69], [7.084, 4.338, 8.278], [2.596, 1.174, 8.293], [10.229, 10.675, 8.714], [12.063, 6.04, 10.583], [8.061, 3.6, 4.118], [6.768, 1.008, 4.37], [9.907, 10.039, 11.872], [9.369, 5.425, 1.546], [10.472, 2.561, 6.064], [5.719, 2.41, 8.599], [0.391, 3.789, 9.532], [3.638, 11.851, 9.929], [7.962, 8.988, 10.659], [7.371, 10.919, 9.443], [3.366, 7.717, 6.774], [8.866, 2.917, 11.835], [9.815, 6.012, 9.797], [8.285, 5.153, 11.493], [3.317, 10.114, 5.955], [5.198, 11.746, 5.628], [5.919, 0.624, 10.106], [11.22, 8.553, 6.611], [3.797, 10.13, 8.303], [0.458, 3.332, 1.6], [4.507, 5.887, 5.613], [6.707, 5.697, 6.38], [1.038, 5.237, 7.657], [9.775, 5.455, 5.812], [3.292, 4.811, 7.924], [4.379, 1.637, 6.809], [1.071, 7.569, 7.559], [9.038, 8.036, 8.774], [2.305, 2.629, 10.114], [0.374, 0.925, 0.941], [3.633, 3.672, 5.873], [0.721, 4.59, 5.413], [6.23, 5.298, 10.305], [4.33, 3.861, 9.81], [10.856, 3.357, 3.325], [8.088, 11.889, 6.745], [0.102, 9.966, 0.924], [0.402, 10.38, 10.695], [10.104, 1.209, 1.66], [7.716, 0.874, 11.512], [3.654, 7.97, 9.168], [5.976, 7.569, 9.859]]}}, "structure_relaxed_by_dft": {"cubic_cell_side_angstrom": 12.073, "positions_angstrom": {"C": [[2.451, 8.478, 1.578], [8.004, 5.272, 5.029], [9.149, 3.8, 2.548], [8.76, 2.3, 5.363], [10.235, 7.308, 5.557], [0.611, 11.49, 2.065], [1.172, 5.974, 4.167], [4.15, 4.547, 1.561], [10.253, 2.787, 7.912], [11.51, 2.372, 8.698], [7.647, 1.512, 6.077], [10.994, 4.099, 5.065], [1.99, 3.297, 5.013], [6.459, 2.676, 3.612], [4.313, 11.864, 1.775], [1.852, 2.18, 4.254], [6.253, 8.42, 2.341], [7.102, 8.901, 3.51], [11.787, 1.118, 5.917], [0.791, 11.468, 3.436], [10.708, 1.439, 3.392], [0.926, 8.425, 1.458]], "H": [[3.711, 4.401, 2.55], [2.847, 7.525, 1.947], [1.484, 5.529, 3.215], [7.887, 6.057, 4.263], [6.973, 2.132, 6.67], [5.185, 8.53, 2.554], [2.759, 1.621, 3.973], [1.992, 6.6, 4.524], [5.378, 11.645, 1.871], [3.8, 11.628, 2.71], [0.636, 7.668, 0.722], [6.948, 9.968, 3.703], [0.32, 6.625, 3.962], [9.432, 2.09, 8.15], [5.118, 5.043, 1.657], [2.784, 9.265, 2.26], [3.478, 5.158, 0.954], [6.437, 7.364, 2.112], [4.174, 0.85, 1.541], [4.28, 3.575, 1.079], [10.64, 7.375, 4.536], [6.379, 2.65, 2.52], [9.061, 6.646, 2.426], [8.172, 8.767, 3.316], [0.466, 8.115, 2.4], [4.529, 6.266, 4.169], [5.533, 3.1, 4.017], [1.333, 8.752, 4.09], [6.473, 8.994, 1.435], [3.888, 11.26, 0.973], [6.856, 8.366, 4.437], [9.246, 7.792, 5.478], [11.188, 1.799, 9.586], [2.917, 8.676, 0.604]], "N": [[9.065, 2.69, 1.54], [10.22, 9.078, 7.942], [10.737, 10.524, 10.356], [8.671, 11.417, 8.36], [11.39, 11.596, 7.879], [11.756, 9.985, 5.68], [6.575, 11.019, 6.512], [9.405, 11.592, 5.601]], "Si": [[6.103, 9.842, 7.713], [0.289, 0.984, 7.708], [11.53, 5.355, 0.701], [9.2, 0.779, 4.337], [8.616, 11.629, 0.993], [1.116, 10.085, 4.685], [1.6, 0.485, 10.993], [11.03, 11.498, 6.172], [11.203, 3.339, 11.57], [9.475, 4.529, 8.03], [1.318, 8.159, 9.852], [0.32, 1.072, 4.178], [6.997, 7.669, 7.684], [7.105, 4.317, 8.284], [2.629, 1.195, 8.23], [10.235, 10.675, 8.706], [12.065, 6.098, 10.617], [8.028, 3.593, 4.136], [6.805, 0.979, 4.359], [9.907, 10.048, 11.86], [9.329, 5.447, 1.584], [10.474, 2.563, 6.063], [5.729, 2.397, 8.569], [0.354, 3.862, 9.547], [3.667, 11.892, 9.871], [7.978, 8.98, 10.66], [7.351, 10.843, 9.401], [3.34, 7.729, 6.769], [8.883, 3.001, 11.862], [9.824, 6.031, 9.81], [8.271, 5.211, 11.507], [3.3, 10.121, 5.977], [5.239, 11.702, 5.577], [5.972, 0.591, 10.061], [11.241, 8.549, 6.609], [3.835, 10.12, 8.316], [0.468, 3.405, 1.613], [4.482, 5.876, 5.615], [6.695, 5.681, 6.388], [0.893, 5.257, 7.617], [9.767, 5.443, 5.804], [2.917, 4.263, 8.08], [4.419, 1.61, 6.749], [1.082, 7.573, 7.574], [9.046, 8.026, 8.767], [2.277, 2.685, 10.118], [0.356, 0.972, 0.933], [3.586, 3.669, 5.927], [0.693, 4.605, 5.366], [6.229, 5.311, 10.282], [4.361, 3.802, 9.88], [10.825, 3.368, 3.305], [8.097, 11.868, 6.736], [0.149, 10.035, 0.892], [0.427, 10.409, 10.635], [10.103, 1.226, 1.64], [7.648, 1.007, 11.604], [3.653, 7.959, 9.158], [5.973, 7.582, 9.839]]}}, "notes_on_the_results": {"known_limit": "A later test found that the cells of amorphous Si₄₈H₂₈C₁₈N₆ at 1.951 g/cm³ (a packing of 84) have partly unmixed. On average, Si is 72% of the atoms in a cell's richer half and 31% in the other, where a random mix would give about 55% and 41%. The means over the cells may therefore depend on their size, and needn't be a uniform film's. "}, "run_times": ["melt and quenches on learned NEPs in LAMMPS, and an anneal on PET-MAD-S 1.6, 6 runs (123 to 125 atoms): 4,596 to 8,911 s each on 4 vCPUs (AMD EPYC, Intel Xeon).", "r²SCAN+rVV10 relaxation in VASP, 5 runs (123 to 125 atoms): 714 to 1,972 s each on 16 vCPUs (AMD EPYC, Intel Xeon).", "r²SCAN response to a field in VASP, 2 runs (123 atoms): 2,225 to 3,493 s each on 16 vCPUs (AMD EPYC).", "r²SCAN+rVV10 force constants in VASP, with no result: 526 s on 16 vCPUs (Intel Xeon).", "r²SCAN+rVV10 elastic constants in VASP, 5 runs (123 to 125 atoms): 1,503 to 1,717 s each on 16 vCPUs (AMD EPYC, Intel Xeon).", "HSE06 levels in VASP, 3 runs (123 to 125 atoms): 102 to 178 s each on 16 vCPUs (AMD EPYC).", "r²SCAN optical spectrum in VASP, 3 runs (123 to 125 atoms): 502 to 850 s each on 16 vCPUs (AMD EPYC).", "r²SCAN response to a field in VASP, with no result: 114 s on 16 vCPUs (AMD EPYC).", "r²SCAN response to a field in VASP (again, by damped steps, as the Born charges had missed their sum rule) (123 atoms): 6,477 s on 16 vCPUs (AMD EPYC).", "r²SCAN+rVV10 force constants in VASP (123 atoms): 860 s on 16 vCPUs (AMD EPYC)."]}